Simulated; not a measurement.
{"formula": "Tm3Ni13B2", "space_group": "P6/mmm", "property": "a calculation that gave no result", "of": {"calculation": "the Boltzmann equation for a magnet"}, "method": {"name": "An attempt at harmonic phonons and their coupling to each spin's electrons by linear response in PBEsol, without spin–orbit coupling, and then at the Boltzmann equation", "program": "our DFT code"}, "notes": ["The remaining notes are on the crystal's structure and ground state.", "Tm is calculated as trivalent, with its 4f electrons held in the core, so their moment and levels are left out. Its PAW file is pslibrary's, regenerated with an added f projector that was set by agreement with VASP."], "caution": "The crystal's structure or ground state is in some doubt; see the notes after the results.", "structure": {"cell": {"a": 4.86, "c": 10.778}, "sites": [["Tm", "1a", 0, 0, 0], ["Tm", "2e", 0, 0, 0.327], ["Ni", "3g", 0.5, 0, 0.5], ["Ni", "4h", "1/3", "2/3", 0.3198], ["Ni", "6i", 0.5, 0, 0.1342], ["B", "2c", "1/3", "2/3", 0]], "relaxed_in": "r²SCAN", "starting_structure": "a calculated one from the Materials Project"}, "ground_state": {"method": "r²SCAN", "program": "our DFT code", "energy_above_hull_meV_per_atom": 3, "magnetic_order_without_4f_moments": "antiferromagnetic", "kind_of_order_is_decided_in_this_method": false}, "notes_on_the_results": {"notes": ["It was stopped before it finished.", "The remaining notes are on the crystal's structure and ground state.", "The magnetic order is undecided, since the lowest states are too close to rank with confidence. DFT often gives a metal weak moments, outside its 4f shells, that the real one lacks, so this one's may not be real. In the real crystal, ordered 4f spins can induce such weak moments, and set their order."]}, "run_times": {"this_calculation": ["Our DFT code, PBEsol single point (36 atoms, 50 k-points, spin-polarised): 1.9 min on 4 vCPUs (Intel Xeon).", "Our DFT code, PBEsol single point (36 atoms, 300 k-points, spin-polarised): 62 s on 16 vCPUs (Intel Xeon).", "Our DFT code, PBEsol relaxation (36 atoms, 128 k-points, spin-polarised, 6 steps): 3.0 min on 16 vCPUs (Intel Xeon).", "Our DFT code, PBEsol DFPT electron–phonon coupling with its ground state and Boltzmann resistivity, unfinished (36 atoms, 72 k-points, 9-point q-mesh, spin-polarised): 20 h on 60 vCPUs (Intel Xeon).", "Together these used 1201 vCPU-hours."]}}